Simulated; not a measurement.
{"fragment": "NCCN", "formula": "C2N2", "face": "Ru(0001)", "about": "Part of a survey of atoms and small clusters of C, B, Si and P, some with N or O, which a precursor or co-reactant might leave in the thermal atomic layer deposition of Ru on itself. The slab was cut from the crystal at rev-vdW-DF2's lattice (a = 2.711, c = 4.276 Å), and is 6.4 Å thick, with its lowest 50% of atoms held. In rev-vdW-DF2's tests of this slab with Cl, CO and an adatom, a finer k-mesh than the energies' moved an energy of adsorption by up to 0.01 eV (0.5%), a wider cell (where the site was the same) by 0.01 eV (0.6%), and more held layers by 0.07 eV (3.3%), where the percentages are of those energies' mean size.", "method": "Plane-wave PAW DFT. rev-vdW-DF2 made the structures and vibrations, from starts that learned potentials proposed, and r²SCAN+rVV10, optB88-vdW and RPBE are single points on those structures. optB88-vdW is close kin to rev-vdW-DF2, so their agreement shows little, and RPBE has no dispersion, so it binds large fragments too weakly. A star marks what is adsorbed. Each fragment is alone in its cell on a clean face, where a film that grows is crowded and rough. Energies are electronic, with no zero-point energy unless they say so. The slab is Ru64, with its lowest 32 atoms held, in a cell of 1.02 nm² by 22.5 Å, with a dipole correction. Its k-mesh is 2×2 shifted for structures and 3×3 shifted for energies, which are extrapolated from a Gaussian smearing of 0.2 eV. Each energy had a search for lower electronic states. rev-vdW-DF2's also tested for a magnet, and the other methods have spin only where it found one. Free molecules and solids were relaxed in rev-vdW-DF2 too, in cells and meshes of their own, and each method has one cutoff for them and the slab. Atoms count as bonded within 1.22 times the sum of their covalent radii plus 0.1 Å, and hollows of different stacking aren't told apart. Wavenumbers are with the slab held still, so by the reduced mass the stretch of a bond to one of its atoms is too low, by up to about half where that atom is much the lighter.", "search": "The learned potential PET-MAD relaxed 112 starts, which were made by docking it at random sites. It then tried 64 changes to the lowest. Another learned potential relaxed 144 more starts. DFT relaxed 5 of the proposed structures.", "known_errors": ["Against 9 binding energies of H, O and small molecules on Ru, Rh and Ir, derived from measurements, the mean absolute error was 0.33 eV (29% of the mean size) in rev-vdW-DF2, 0.49 (43%) in r²SCAN+rVV10, 0.33 (29%) in optB88-vdW and 0.29 (25%) in RPBE. In rev-vdW-DF2, all of them were too strong. RPBE's error is mostly that of NH₃ and two alkanes, which it binds too weakly or not at all. In rev-vdW-DF2, 7 differences between them of over 0.2 eV (0.61 on average) were 25% off, and 100% had the right sign. So rev-vdW-DF2 missed our pass mark (0.2 eV and 25%, with differences under 50% off and 85% right in sign). Trends between faces are barely tested. No measured case had a halogen, a precursor or a large ligand, or was on Mo or a compound.", "No measured case had B, Si, P, a bare cluster or a C–C scission, and the error in an energy of formation grows with each atom.", "A random 75 early fragments were searched again, about three times as hard and from another seed. In rev-vdW-DF2 that found a state over 0.1 eV lower (3% of a mean formation energy) in 6 of them, by at most 0.8 eV. The larger ones among them had had about 50 to 65 starts on PET-MAD, where later ones have 112."], "formation_energy_eV": {"reaction": "2 NH3(g) + 2 CH4(g) → NCCN* + 7 H2(g)", "rev-vdW-DF2": 4.54, "r²SCAN+rVV10": 5.07, "optB88-vdW": 4.47, "RPBE": 5.53, "range": "1.06 eV, 22% of their mean size (0.60 eV without RPBE)", "signs": "agree"}, "in_rev-vdW-DF2": {"bonded": "C to 3 Ru; N to 3 Ru", "bonds_to_the_slab_Å": {"C3–Ru(s)": [2.19, 2.21, 2.29], "N4–Ru(s)": [2.04, 2.04, 2.06]}, "own_bonds_Å": {"N1–C2": 1.17, "C2–C3": 1.41, "C3–N4": 1.38}, "bader_charge_e": -1.01, "bader_charges_e": {"N1": -1.05, "C2": 0.87, "C3": 0.16, "N4": -1.0}, "work_function_eV": {"clean": 5.3, "with_it": 6.06}, "d_band_centre_of_the_bonded_atoms_when_clean_eV": -1.46, "largest_move_of_a_slab_atom_Å": 0.14, "wavenumbers_cm-1": "55 70 209 231 274 355 398 491 591 859 1216 2190", "poses_and_their_eV_above_it_on_the_structures_mesh": [["C to 3 Ru; N to 3 Ru", 0.0], ["N to 2 Ru (×2); C to 2 Ru (×2)", 0.12], ["N to 2 Ru; C to 2 Ru; C to 1 Ru; N to 1 Ru", 0.14], ["N to 3 Ru; C to 3 Ru", 0.2]], "structure_Å": "N1 0.00 0.00 4.00; C2 0.01 0.46 2.93; C3 0.02 0.94 1.60; N4 0.05 2.27 1.27; Ru(s) 0.04 -0.76 0.07; Ru(s) -1.42 1.49 0.06; Ru(s) 1.51 1.49 0.06; Ru(s) 0.04 3.94 0.08"}, "run_times": ["a search for a fragment's poses with the learned potential PET-MAD (68 atoms): 353 s on 16 vCPUs (AMD EPYC).", "relaxations with a learned potential, and not DFT (68 atoms): 16 s on one shared H100.", "rev-vdW-DF2 relaxation of a slab, 6 runs (64 to 68 atoms): 29 to 408 s each on 16 vCPUs (AMD EPYC, Intel Xeon).", "rev-vdW-DF2 single point on a slab, with a search for lower electronic states, 3 runs (64 to 68 atoms): 16 to 310 s each on 16 vCPUs (AMD EPYC).", "r²SCAN+rVV10 single point on a slab, with a search for lower electronic states, 2 runs (64 to 68 atoms): 130 to 142 s each on 16 vCPUs (AMD EPYC).", "optB88-vdW single point on a slab, with a search for lower electronic states, 2 runs (64 to 68 atoms): 32 to 103 s each on 16 vCPUs (AMD EPYC, Intel Xeon).", "RPBE single point on a slab, with a search for lower electronic states, 2 runs (64 to 68 atoms): 24 to 39 s each on 16 vCPUs (AMD EPYC).", "rev-vdW-DF2 force constants of an adsorbate by finite differences in the DFT code (68 atoms): 355 s on 16 vCPUs (AMD EPYC)."]}